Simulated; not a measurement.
{"formula": "Fe3N", "space_group": "C222_1", "property": "Raman spectrum", "method": {"name": "harmonic modes at Γ, from force constants by displacements in r²SCAN", "program": "The DFT code, with our own scripts for the modes and their symmetries", "known_error": "In our tests on 8 metals, half of 23 measured Raman lines were met within 2.1%, but three were 13 to 15% off."}, "notes": ["Only a few kinds of bond are examined in naming a mode's motion, so it may also stretch others.", "The lines' areas aren't calculated.", "Scattering by magnons is left out.", "The k-points can move a metal's low modes far: in our tests a denser mesh raised one by half in one metal, and made a large imaginary one real in another.", "Wavevectors q are in the reciprocal axes of the conventional cell. After ≡ comes the shortest equivalent one.", "The remaining notes are on the crystal's structure and ground state.", "r²SCAN can give a metal moments that are too large, or that the real one lacks, and can choose the wrong order."], "caution": "Some of these results are doubtful; see the notes after them.", "values": {"lines_allowed_by_symmetry": 21, "strongest_line_cm-1": null, "strongest_line_percent_of_area": null, "strongest_line_efficiency_1e-9_per_cm_per_sr": null, "total_efficiency_1e-9_per_cm_per_sr": null, "lines": [{"frequency_cm-1": 62, "symmetry": "B1", "kinetic_energy_and_motion": "Fe 98%"}, {"frequency_cm-1": 133, "symmetry": "B1", "kinetic_energy_and_motion": "Fe 100%"}, {"frequency_cm-1": 149, "symmetry": "A", "kinetic_energy_and_motion": "Fe 97%"}, {"frequency_cm-1": 154, "symmetry": "B3", "kinetic_energy_and_motion": "Fe 98%"}, {"frequency_cm-1": 175, "symmetry": "B2", "kinetic_energy_and_motion": "Fe 99%"}, {"frequency_cm-1": 186, "symmetry": "B3", "kinetic_energy_and_motion": "Fe 99%"}, {"frequency_cm-1": 189, "symmetry": "A", "kinetic_energy_and_motion": "Fe 99%"}, {"frequency_cm-1": 203, "symmetry": "B2", "kinetic_energy_and_motion": "Fe 96%"}, {"frequency_cm-1": 215, "symmetry": "B2", "kinetic_energy_and_motion": "Fe 97%"}, {"frequency_cm-1": 229, "symmetry": "B3", "kinetic_energy_and_motion": "Fe 97%"}, {"frequency_cm-1": 235, "symmetry": "B1", "kinetic_energy_and_motion": "Fe 94%"}, {"frequency_cm-1": 236, "symmetry": "A", "kinetic_energy_and_motion": "Fe 99%"}, {"frequency_cm-1": 246, "symmetry": "B1", "kinetic_energy_and_motion": "Fe 97%"}, {"frequency_cm-1": 261, "symmetry": "A", "kinetic_energy_and_motion": "Fe 96%"}, {"frequency_cm-1": 355, "symmetry": "B2", "kinetic_energy_and_motion": "Fe 100%"}, {"frequency_cm-1": 475, "symmetry": "B1", "kinetic_energy_and_motion": "N 88%; stretches Fe–N"}, {"frequency_cm-1": 495, "symmetry": "B3", "kinetic_energy_and_motion": "N 90%; stretches Fe–N"}, {"frequency_cm-1": 509, "symmetry": "B2", "kinetic_energy_and_motion": "N 85%, Fe 15%; stretches Fe–N"}, {"frequency_cm-1": 519, "symmetry": "B1", "kinetic_energy_and_motion": "N 92%; stretches Fe–N"}, {"frequency_cm-1": 531, "symmetry": "B3", "kinetic_energy_and_motion": "N 96%; stretches Fe–N"}, {"frequency_cm-1": 564, "symmetry": "A", "kinetic_energy_and_motion": "N 91%; stretches Fe–N"}], "optical_modes_by_where_symmetry_allows_them": {"Raman": "5A", "Raman and infrared": "6B1 + 5B2 + 5B3"}}, "structure": {"cell": {"a": 4.788, "b": 8.028, "c": 4.36}, "sites": [["Fe", "4a", 0.1586, 0, 0], ["Fe", "8c", 0.1557, 0.347, 0.0137], ["N", "4b", 0, 0.8214, 0.25]], "relaxed_in": "r²SCAN", "starting_structure": "a measured one from the Crystallography Open Database"}, "ground_state": {"method": "r²SCAN", "program": "dft", "energy_above_hull_meV_per_atom": 76, "magnetic_order": "antiferromagnetic"}, "notes_on_the_results": {"notes": ["In r²SCAN the crystal has no gap, so any laser would be in resonance.", "Its harmonic spectrum, by frozen waves, has a mode of 28i cm⁻¹ at the zone-boundary point q = (1, 0, 0) ≡ (0, 1, 0), so the crystal may distort at 0 K, and all of this is for the undistorted structure. r²SCAN can invent an imaginary mode in a magnetic metal: in our test it gave a stable ferromagnet (hcp Co) a large one, in two programs.", "The remaining notes are on the crystal's structure and ground state.", "The crystal's relaxation began in space group P6_322 with 8 atoms in the primitive cell, and didn't keep that symmetry.", "Against the structure on which the magnetic orders were first compared, the lowest one's relaxation strains the crystal by up to 2.3% and shifts atoms by up to 0.10 Å."]}, "run_times": {"this_property": ["r²SCAN finite-difference Γ-point phonons with their ground state (16 atoms, 540 k-points, spin-polarised): 55 min on 16 vCPUs (AMD EPYC)."]}}